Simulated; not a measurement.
{"formula": "Sc10B2Cl15", "space_group": "P-1", "property": "electric field gradients and quadrupole couplings", "method": {"name": "r²SCAN", "program": "dft", "known_error": "In our tests on 74 crystals, 83 quadrupole couplings of various elements lay typically 10% from the measured ones, and within 25% four times in five, though small ones can be far off."}, "notes": ["The gradients are for atoms at rest. Vzz is the tensor's principal value of largest size. A coupling is the size of eQVzz/h, for the isotope's tabulated quadrupole moment Q (Stone, IAEA, INDC(NDS)-0833, 2021). A site's number counts its element's sites in the structure's order."], "caution": "Some of these results are doubtful; see the notes after them.", "structure": {"cell": {"a": 8.115, "b": 8.894, "c": 9.59, "alpha": 90.85, "beta": 114.64, "gamma": 111.08}, "sites": [["Sc", "2i", 0.1962, 0.5885, 0.7218], ["Sc", "2i", 0.2717, 0.9233, 0.9501], ["Sc", "2i", 0.3221, 0.2542, 0.1797], ["Sc", "2i", 0.4127, 0.9576, 0.6704], ["Sc", "2i", 0.474, 0.2961, 0.901], ["B", "2i", 0.4681, 0.8207, 0.8783], ["Cl", "1a", 0, 0, 0], ["Cl", "2i", 0.0562, 0.3426, 0.2264], ["Cl", "2i", 0.1136, 0.6984, 0.4714], ["Cl", "2i", 0.1699, 0.0579, 0.7031], ["Cl", "2i", 0.2376, 0.4124, 0.9443], ["Cl", "2i", 0.2949, 0.7655, 0.1813], ["Cl", "2i", 0.3607, 0.1154, 0.4152], ["Cl", "2i", 0.4097, 0.4659, 0.6611]], "relaxed_in": "r²SCAN", "starting_structure": "a guess, made by putting other elements into another crystal's structure, and relaxing or resizing it with learned potentials"}, "values": {"sites": {"Sc1": {"Vzz_1e21_V_per_m2": -3.9, "asymmetry": 0.21, "isotope": "45Sc", "quadrupole_coupling_size_MHz": 20.8, "highest_NQR_line_MHz": 4.43}, "Sc2": {"Vzz_1e21_V_per_m2": 3.01, "asymmetry": 0.64, "isotope": "45Sc", "quadrupole_coupling_size_MHz": 16.0, "highest_NQR_line_MHz": 3.28}, "Sc3": {"Vzz_1e21_V_per_m2": -4.68, "asymmetry": 0.26, "isotope": "45Sc", "quadrupole_coupling_size_MHz": 24.9, "highest_NQR_line_MHz": 5.3}, "Sc4": {"Vzz_1e21_V_per_m2": -2.89, "asymmetry": 0.5, "isotope": "45Sc", "quadrupole_coupling_size_MHz": 15.4, "highest_NQR_line_MHz": 3.21}, "Sc5": {"Vzz_1e21_V_per_m2": -4.11, "asymmetry": 0.01, "isotope": "45Sc", "quadrupole_coupling_size_MHz": 21.9, "highest_NQR_line_MHz": 4.69}, "B": {"Vzz_1e21_V_per_m2": 0.09, "asymmetry": 0.3, "isotope": "11B", "quadrupole_coupling_size_MHz": 0.091, "highest_NQR_line_MHz": 0.046}, "Cl1": {"Vzz_1e21_V_per_m2": -7.64, "asymmetry": 0.39, "Vzz_axis": "at 88° to its shortest bond (to Sc)", "isotope": "35Cl", "quadrupole_coupling_size_MHz": 15.1, "highest_NQR_line_MHz": 7.74}, "Cl2": {"Vzz_1e21_V_per_m2": -6.64, "asymmetry": 1.0, "isotope": "35Cl", "quadrupole_coupling_size_MHz": 13.1, "highest_NQR_line_MHz": 7.57}, "Cl3": {"Vzz_1e21_V_per_m2": -6.87, "asymmetry": 0.79, "Vzz_axis": "at 89° to its shortest bond (to Sc)", "isotope": "35Cl", "quadrupole_coupling_size_MHz": 13.6, "highest_NQR_line_MHz": 7.46}, "Cl4": {"Vzz_1e21_V_per_m2": -1.12, "asymmetry": 0.16, "Vzz_axis": "at 85° to its shortest bond (to Sc)", "isotope": "35Cl", "quadrupole_coupling_size_MHz": 2.21, "highest_NQR_line_MHz": 1.11}, "Cl5": {"Vzz_1e21_V_per_m2": 3.74, "asymmetry": 0.1, "Vzz_axis": "at 12° to its shortest bond (to Sc)", "isotope": "35Cl", "quadrupole_coupling_size_MHz": 7.38, "highest_NQR_line_MHz": 3.7}, "Cl6": {"Vzz_1e21_V_per_m2": -1.19, "asymmetry": 0.37, "Vzz_axis": "towards a neighbouring Sc", "isotope": "35Cl", "quadrupole_coupling_size_MHz": 2.35, "highest_NQR_line_MHz": 1.2}, "Cl7": {"Vzz_1e21_V_per_m2": -6.44, "asymmetry": 0.96, "Vzz_axis": "at 89° to its shortest bond (to Sc)", "isotope": "35Cl", "quadrupole_coupling_size_MHz": 12.7, "highest_NQR_line_MHz": 7.28}, "Cl8": {"Vzz_1e21_V_per_m2": 1.4, "asymmetry": 0.52, "Vzz_axis": "at 56° to its shortest bond (to Sc)", "isotope": "35Cl", "quadrupole_coupling_size_MHz": 2.76, "highest_NQR_line_MHz": 1.44}}}, "ground_state": {"method": "r²SCAN", "program": "dft", "energy_above_hull_meV_per_atom": 0, "magnetic_order": "none"}, "notes_on_the_results": {"notes": ["By Löwdin's projections, Cl1's p orbital along the axis of Vzz holds 1.91 electrons, and the two across it 1.79 each on average; Cl2's p orbital along the axis of Vzz holds 1.91 electrons, and the two across it 1.81 each on average; Cl3's p orbital along the axis of Vzz holds 1.90 electrons, and the two across it 1.80 each on average. These counts move charge from anions to cations, so they compare only between sites with like neighbours, and to about 0.03 electron. In our tests an imbalance of under 0.2 electron followed the gradient poorly.", "At Sc1, Sc2, Sc3, Sc4, Sc5 and B, a coarser mesh of k-points may change the gradient by up to a quarter, or by 0.04 × 10²¹ V/m² where it is small.", "Where the asymmetry is near 1, Vzz's sign and axis say little."]}, "run_times": {"this_property": ["r²SCAN single point with electric field gradients, 2 runs (27 atoms): 37 s (100 k-points) and 63 s (210 k-points) on 16 vCPUs (Intel Xeon).", "r²SCAN single point (27 atoms, 175 k-points): 92 s on 16 vCPUs (Intel Xeon).", "Together these used 51 vCPU-minutes."]}}